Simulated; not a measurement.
{"formula": "CuWO4", "space_group": "P2/c", "property": "refractive index and optical absorption", "method": {"name": "r²SCAN by independent particles, moved to HSE06's gap, without excitons, local fields, phonons or spin–orbit coupling", "program": "dft", "known_error": "We have no test on magnets, and in our tests on 54 other crystals with direct gaps over 1.2 eV, it missed the refractive index measured below the gap by 3% on average."}, "notes": ["The onsets share the error of HSE06's gap. In our tests on nine magnetic oxides of copper, HSE06's gap was always wider than the measured one, by 1.4 eV on average.", "The remaining notes are on the crystal's structure and ground state.", "r²SCAN can choose the wrong magnetic order, or give one to a crystal that really has none."], "caution": "Some of these results are doubtful; see the notes after them.", "structure": {"cell": {"a": 4.681, "b": 5.512, "c": 5.071, "beta": 95.15}, "sites": [["Cu", "2e", 0, 0.1639, 0.25], ["W", "2f", 0.5, 0.6854, 0.25], ["O", "4g", 0.2492, 0.1091, 0.8701], ["O", "4g", 0.2802, 0.3923, 0.4213]], "relaxed_in": "r²SCAN", "starting_structure": "a calculated one from the Materials Project"}, "values": {"refractive_index_at_long_wavelengths": 2.29, "electronic_permittivity": 5.27, "refractive_index_at_589_nm": 2.39, "refractive_index_at_589_nm_by_polarisation": {"at 3° from c": 2.27, "along b": 2.36, "nearly perpendicular to the bc plane": 2.52}, "birefringence_at_long_wavelengths": 0.208, "birefringence_at_589_nm": 0.255, "abbe_number": 18, "onset_of_direct_absorption_at_1_per_μm_eV": 3.54, "onset_above_band_gap_eV": 0.18, "onset_of_direct_absorption_at_10_per_μm_eV": 3.6, "direct_absorption_at_589_nm_per_μm": 0, "efficiency_of_an_ideal_solar_cell_0.5_μm_thick_by_direct_absorption_percent": 1.1}, "measured": ["Measured on CuWO4 (P-1): electronic permittivity 4.5 (along c, fit to index dispersion from interference fringes)."], "ground_state": {"method": "r²SCAN", "program": "dft", "energy_above_hull_meV_per_atom": 16, "magnetic_order": "antiferromagnetic"}, "notes_on_the_results": {"notes": ["Every transition is moved up by 2.41 eV, which makes the least direct gap 3.42 eV, as in HSE06. The band gap in HSE06 is 3.37 eV, and without phonons nothing is absorbed between the two.", "The transition across r²SCAN's least direct gap is forbidden or nearly so: its Kane energy 2|p|²/m is under 0.01 eV. No transition at that point up to 3.0 eV higher has a mean Kane energy of 1 eV.", "Some polarisation reaches 1 per μm at 3.53 eV, and at 3.65 eV all of them do, a spread of 0.12 eV.", "Up to 10 eV, the mean ε₂, smoothed, has peaks of 2.1 at 3.7 eV, 4.8 at 4.3 eV and 7.8 at 7.0 eV.", "The shift exceeds the gap that it corrects, so the strength of the absorption near the edge is uncertain. Where that absorption is strong, the index is uncertain too, even at long wavelengths. In a magnet one shift for all transitions is crude, and those within an ion's own shell, which colour many such crystals, are missing. If p, d or f levels of W form a band edge, spin–orbit coupling mixes them, which can brighten a weak or forbidden transition, though not one that parity forbids, and can shrink the spread between polarisations.", "The remaining notes are on the crystal's structure and ground state.", "Another structure of this formula, a measured one (COD 2101692) in space group P-1, lies 11 meV per atom below the crystal.", "Without a U, the gap in r²SCAN of a compound with moments on an open d shell can be several times too narrow."]}, "run_times": {"this_property": ["HSE06 single point with band energies (24 atoms, 30 k-points, bands at 3 k-points, spin-polarised): 4.6 min on 16 vCPUs (AMD EPYC).", "r²SCAN single point with independent-particle optics, 2 runs (24 atoms, 144 k-points, spin-polarised): 53 s (1 k-point for the optics, 50 empty bands) and 12 min (82 empty bands) on 16 vCPUs (AMD EPYC).", "Together these used 4.7 vCPU-hours."]}}